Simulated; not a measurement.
{"material": "rutile TiO₂ with 1 In for Ti and 1 Cl for O in 16 formula units, in the lowest arrangement found, stress-free", "wanted": "its energy against competing phases", "series": ["rutile TiO₂ with 1 M for Ti and 1 Cl for O in 16 formula units, in the lowest arrangement found, stress-free: M changes", "rutile TiO₂ with n times 1 In for Ti and 1 Cl for O, in the lowest arrangement found, stress-free: the share changes", "rutile TiO₂ with 1 In for Ti in 16 formula units, made neutral, in the lowest arrangement found, stress-free: what makes it neutral changes"], "method": "Plane-wave PAW DFT in VASP 6.6.1 (a patched build, r10), at 0 K and without spin, in a neutral periodic cell, Ti₁₅InO₃₁Cl. It has a cutoff of 600 eV, mostly the GW potentials, a correction for Pulay stress, and 8 k-points, moved a quarter of a step off Γ. The learned potential PET-MAD relaxed all 8 distinct arrangements of the added and missing atoms. It then searched for distortions from 178 shaken starts, and PBEsol relaxed its lowest 6 minima and went on from the lowest. The arrangements had two searches, of which the second and longer favoured symmetric ones, and replaced the first only if PBEsol put it 3 meV per formula unit lower. Each functional relaxed the atoms and the lattice itself, and went on downhill wherever a vibration at Γ was unstable, alone or with a strain, whose stiffness was taken from the learned potential. So only distortions with this cell's period were tried. Each other phase has its own search and relaxations, in a cell and on a k-mesh of its own. The α-PbO₂-type cell had no test of its vibrations in DFT. HSE06's energies are for the r²SCAN+rVV10 structures, as PBEsol's on a fine k-mesh plus the hybrid's change from it on a coarse one.", "definitions": "A formula unit is that of the undoped host, TiO₂, with its share of any added or missing atoms. Energies have no zero-point or thermal part, and no surfaces. A cell's framework is the bonds of the cations on Ti's sites, up to 1.3 times each one's mean length. The cell counts as its phase while it keeps most of the ideal framework's bonds, gains few others, and keeps roughly its shape, so it may be tilted, distorted, or rebuilt around a dopant. Coordinations are Hoppe's effective ones.", "known_errors": ["Against measurements, where the first method is judged by marks that were set beforehand.", "The enthalpy from undoped rutile to anatase, brookite and α-PbO₂-type TiO₂, in r²SCAN+rVV10, PBEsol, the LDA and HSE06: 3 changes are off by 169%, 287%, 240% and 305% of their mean size (mark 50%); the sign is right in 0, 0, 0 and 0 of 3 (mark 100%). That misses.", "Every method here puts undoped anatase, brookite and α-PbO₂-type TiO₂ below rutile, though all three are measured to lie above it.", "In four cases, finer k-meshes moved these energies by up to 1.5 meV per formula unit (6% of that difference), and HSE06's by up to 4 meV (1% of that one).", "A doped cell is one arrangement, and not an average over them. So the arrangement, and the cell's shape, can decide the sign of a change, and of a trend with the share.", "The learned potential slightly favours polar forms. Of the first 135 cells that were searched again from another seed, two ended lower, by 1 and 4 meV per formula unit. "], "the anatase phase's energy over the rutile one's, in meV per formula unit": {"r²SCAN+rVV10": 42.3, "PBEsol": -14.2, "LDA": 10.2, "HSE06": -38.0, "methods_agree_on_the_sign": "no"}, "the α-PbO₂-type phase's energy over the rutile one's, in meV per formula unit": {"r²SCAN+rVV10": -7.4, "PBEsol": -3.1, "LDA": -11.7, "HSE06": 13.7, "methods_agree_on_the_sign": "no"}, "changes": {"from": "rutile TiO₂, stress-free", "the anatase phase's energy over the rutile one's, in meV per formula unit": {"r²SCAN+rVV10": 46.6, "PBEsol": 48.6, "LDA": 44.8, "HSE06": 53.3, "methods_agree_on_the_sign": "yes"}, "the α-PbO₂-type phase's energy over the rutile one's, in meV per formula unit": {"r²SCAN+rVV10": 19.2, "PBEsol": 19.3, "LDA": 16.8, "HSE06": 19.9, "methods_agree_on_the_sign": "yes"}}, "each_phase_in_r²SCAN+rVV10": {"rutile": {"space_group": "Cm", "a_b_c_A": [4.671, 4.635, 2.986], "volume_per_formula_unit_A3": 32.31, "mean_bond_A_and_coordination": {"Ti": [1.944, 5.5], "In": [2.135, 6.0]}, "framework's_bonds": {"ideal": 96, "lost": 0, "new": 0}, "largest_shift_from_an_ideal_site_A": 0.39, "HSE06_gap_eV": 3.48}, "anatase": {"space_group": "Pm", "a_b_c_A": [3.863, 3.767, 9.639], "volume_per_formula_unit_A3": 35.06, "mean_bond_A_and_coordination": {"Ti": [1.946, 5.7], "In": [2.108, 5.2]}, "framework's_bonds": {"ideal": 96, "lost": 0, "new": 0}, "largest_shift_from_an_ideal_site_A": 0.8, "HSE06_gap_eV": 3.68}, "α-PbO₂-type": {"space_group": "P1", "a_b_c_A": [4.598, 5.577, 4.941], "volume_per_formula_unit_A3": 31.66, "mean_bond_A_and_coordination": {"Ti": [1.934, 5.2], "In": [2.145, 5.9]}, "framework's_bonds": {"ideal": 96, "lost": 0, "new": 0}, "largest_shift_from_an_ideal_site_A": 0.4, "HSE06_gap_eV": 4.14}}, "run_times": ["a search with the learned potential PET-MAD, 3 runs (48 atoms): 203 to 285 s each on 16 vCPUs (AMD EPYC).", "a search with the learned potential PET-MAD, 3 runs (48 atoms): 370 to 469 s each on 32 vCPUs (AMD EPYC, Intel Xeon).", "PBEsol relaxation in VASP, 26 runs (48 atoms): 156 to 1,338 s each on 32 vCPUs (AMD EPYC, Intel Xeon).", "PBEsol forces on displaced atoms in VASP, 20 runs (48 atoms): 1,440 to 3,404 s each on 32 vCPUs (AMD EPYC, Intel Xeon).", "r²SCAN+rVV10 relaxation in VASP, 4 runs (48 atoms): 843 to 1,690 s each on 32 vCPUs (AMD EPYC, Intel Xeon).", "PBEsol permittivity and Born charges by perturbation theory in VASP, 3 runs (48 atoms): 1,584 to 2,827 s each on 32 vCPUs (AMD EPYC).", "r²SCAN+rVV10 forces on displaced atoms in VASP, 11 runs (48 atoms): 899 to 2,570 s each on 32 vCPUs (AMD EPYC, Intel Xeon).", "r²SCAN+rVV10 relaxation under constant forces in VASP, 3 runs (48 atoms): 2,441 to 3,911 s each on 32 vCPUs (AMD EPYC, Intel Xeon).", "r²SCAN+rVV10 levels on a fine mesh in VASP (48 atoms): 1,115 s on 32 vCPUs (AMD EPYC).", "PBEsol relaxation under constant forces in VASP, 3 runs (48 atoms): 584 to 1,310 s each on 32 vCPUs (AMD EPYC).", "PBEsol levels on a fine mesh in VASP, 4 runs (48 atoms): 684 to 1,237 s each on 32 vCPUs (AMD EPYC, Intel Xeon).", "LDA relaxation in VASP, 3 runs (48 atoms): 402 to 1,308 s each on 32 vCPUs (AMD EPYC).", "LDA forces on displaced atoms in VASP, 8 runs (48 atoms): 313 to 2,429 s each on 32 vCPUs (AMD EPYC, Intel Xeon).", "LDA permittivity and Born charges by perturbation theory in VASP (48 atoms): 4,465 s on 32 vCPUs (AMD EPYC).", "LDA relaxation under constant forces in VASP, 2 runs (48 atoms): 1,008 to 1,209 s each on 32 vCPUs (AMD EPYC).", "LDA levels on a fine mesh in VASP (48 atoms): 835 s on 32 vCPUs (AMD EPYC).", "HSE06 single point in VASP, 3 runs (48 atoms): 1,327 to 1,898 s each on 32 vCPUs (Intel Xeon).", "dielectric-dependent hybrid single point in VASP (48 atoms): 1,315 s on 32 vCPUs (AMD EPYC)."]}